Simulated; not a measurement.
{"film": "amorphous In–Ga oxide (In:Ga = 1:2)", "defect": "one added O", "series": "Added O atoms in amorphous In–Ga oxide (In:Ga = 1:2), from site to site", "method": "Plane-wave PAW DFT in our DFT code, at the one k-point (¼, ¼, ¼) and at the film's own fixed lattice. r²SCAN found the structures, with the middle of a smooth cutoff at 330 eV in the searches and then at 540 eV. HSE06, DD-PBE0 and HISS are single points at those structures, at 510 eV. DD-PBE0 has 1/ε∞ = 0.284 of exact exchange, by the film's calculated ε∞, and HISS is a double range-separated hybrid. An even number of electrons was relaxed without spin, and then tested for a lower magnetic state in r²SCAN, but in the hybrids only at a peroxide's saddles with a narrow gap. \"HSE06, relaxed\" is no single point, but has each structure converged again in HSE06. At each charge DFT relaxed starting structures about the site. Where a first round of those gave a form of the wanted sort, with an even number of electrons, a learned potential proposed more. The lowest form of that sort was taken, which needn't be the lowest in the cell. Where hops were searched, it then settled, step by step, into any lower minimum that it reaches with its charge kept, either over less than 0.2 eV or, if that minimum is no hop away, by a way no higher than its lowest hop. The film wasn't annealed about it. At −2 the added O is an oxide ion like the rest, and is taken to be the one that is left over when all O are matched to the perfect film's sites by the least movement. At 0 two O are bonded, as a peroxide. The first starts lay within about 3.5 Å of the chosen O, and were followed wherever they relaxed to. The charge −1, which has one hole within 4.2 Å of the added O, was searched from their forms. A single hole counts as trapped if two atoms have at least 0.45 of its spin in r²SCAN, by Hirshfeld's moments. r²SCAN tends to spread a hole, and to distort the film too little about it. It may find none where a hybrid would, and the hybrids' single points may bind one too weakly. That, or a missed form, would make the correlation energy U too low. So a hole was also relaxed in HSE06 directly, with the metals pushed back from one O near the defect, and the spin set there. It began from r²SCAN's lowest minimum, or from the form with no hole, and r²SCAN's starts may include its result. In \"HSE06, relaxed\", levels and comparisons between sites take the lower of the two forms, unless that hole went over 4.2 Å away. Where it's over 0.1 eV the lower, those comparisons leave out the other methods' values that involve this charge, as a film's means always do. They leave out those values in every method where HSE06's hole didn't stay at the defect, and r²SCAN's lies over 0.2 eV above one that spread or went elsewhere. A formation energy has the Fermi level at the same method's conduction edge, counts O from ½O₂ at rest, and has Kumagai and Oba's correction for a charge's images. A level (q/q′) is the Fermi level at which those charges' lowest forms tie. Unless they say otherwise, levels are counted from the same method's conduction edge in the perfect cell, with its atoms at rest, so a positive one is in the band. The valence edge is that cell's highest filled level, and a level under it means that the holes would rather be in the band. Two charges' forms may lie at different places, and what is calculated from both then includes the energy of that move. The edges are from a 2×2×2 mesh through Γ. Electrons that spread over more than a quarter of the atoms are the band's, and give no value. Atoms' charges and spins, lengths and harmonic wavenumbers are r²SCAN's, the last with all but the defect's own atoms held. A free energy adds the ideal gases, those atoms' modes and an O₂'s spin states, less the chosen O's three modes for each O of the film that those atoms include or replace, and no other change in the film's vibrations or edges. To see whether the glass itself had relaxed, each of r²SCAN's forms was undone and relaxed, which can miss a gain. A form one hop away wasn't, and may include one. It's the end of a hop that was recorded, and others may end lower. In, Ga and Zn count as bonded to O, F or N within 2.65, 2.35 and 2.5 Å, and to Cl within 0.35 more. Two anions are bonded within 2.1 Å, or 2.3 with Cl. A metal's count of O leaves out an added O₂. Its bond to O is broken or made if it passes that length by 0.15 Å on both sides. Coordinates are in Å from the middle of the defect's anions, or from the O that has most of a lone hole, as are a form's distances to the chosen site and to other forms. The film's change leaves out any atom that is added or taken out, with its bonds.", "film's_making": "The film is modelled by 8 cubic, periodic and stoichiometric cells of 180 atoms, with no surface and no hydrogen of their own. A learned potential cooled each from a melt, at 10 K/ps from 1,900 to 700 K, at no pressure. r²SCAN relaxed the cells to zero pressure, though a cube keeps a shear stress of about 1 GPa, and aged them: it put a vacancy (neutral, and +2) or a proton at each O, or a hydride beside each metal atom, relaxed, undid that and relaxed again, and kept any form that was over 0.04 eV lower with no O–O or metal–metal bond. A wider search can still find lower ones. A sputtered or ALD film isn't made so, and its structure may differ.", "known_errors": "At 30 sites of ten such defects in three compositions, r²SCAN's search was repeated with up to twice the starts and other random shakes. Of their 55 forms, 51 kept their energy within 0.05 eV. The other four differed by 0.3 to 0.5 eV (20 to 35% of r²SCAN's mean gap), two each way, so a search can miss a lower form. In cells four times as large, relaxed again in r²SCAN at the lower cutoff and with no new search, 55 formation energies moved by 0.13 eV, and 39 levels by 0.12 (root mean squares; both about 9% of that gap). Those of charged added O, of two holes and of two trapped electrons moved by up to 0.5. At the same structures, 16 r²SCAN levels differed in VASP by 0.04 eV, and 47 formation energies by 0.08 (root mean squares; 3 and 6% of that gap). From each method's conduction edge, 27 two-electron levels of added O, and of N, F or Cl in an O's place, lay on average 0.60 eV higher in r²SCAN than in the RPA with G₀W₀'s edge, and 0.42 higher in HSE06 (20 and 14% of G₀W₀'s gap). DD-PBE0's and HISS's differed from the RPA's by 2 and 4% of it (root mean squares).", "lab_check": "No energy or level of this defect in an amorphous film was compared with a measurement, so those and their trends with composition are unchecked. We found no sound measured energy of a peroxide of In, Ga or Zn. In crystals, the enthalpies of making Li₂O₂, SrO₂ and BaO₂ from their metals' oxides and O₂ were compared with measured ones, at 298 K and with r²SCAN's harmonic modes. HSE06's were too high by 0.29 eV for each added O (a root mean square; 49% of their size), which misses our bar of 0.2 eV, DD-PBE0's by 49%, HISS's by 41% and r²SCAN's by 27%. HSE06's changes between metals were off by 17% of the measured changes, within our bar of 50%. HSE06's gap of amorphous InGaZnO₄ is 21% under measured ones, and DD-PBE0's and HISS's are 8 to 9% over.", "cell": {"atoms": "In24 Ga48 O108", "side_Å": 13.04, "film's_density_g/cm³": 5.82}, "site": "cell 5, site 73, an O that was chosen at random, apart from its cell's others", "cell's_gap_eV": {"r²SCAN": 1.83, "HSE06": 2.89, "DD-PBE0": 3.92, "HISS": 3.87, "HSE06, relaxed": 2.94}, "calculated_static_permittivity_in_the_correction": 12.8, "charges": [{"charge": "0", "starting_structures": "48", "it_is": "a peroxide ion", "bonds": ["O–O at 1.478 Å"], "its_anions": [{"atom": "O", "its_metals_(and_how_many_O_each_has)": "Ga at 1.95 Å (5 O), In at 2.20 Å (6 O)", "Bader_charge_e": -0.7}, {"atom": "O", "its_metals_(and_how_many_O_each_has)": "Ga at 2.02 Å (5 O), In at 2.17 Å (6 O)", "Bader_charge_e": -0.71}], "from_the_chosen_site_Å": 3.21, "film's_change": {"furthest_move": "In by 0.50 Å", "bonds_broken": "1 In–O", "bonds_made": "2 In–O"}, "atoms_within_3.5_Å_xyz": "O 0.44 0.53 0.26; O -0.44 -0.53 -0.26; Ga 2.29 0.14 -0.25; Ga 0.11 -2.45 0.02; In -0.16 0.68 2.37; O 1.84 -1.66 0.30; In -1.44 0.22 -2.04; O -1.64 2.06 1.38; O 2.52 -0.33 -2.01; O -3.12 0.63 -0.78; O 0.20 0.01 -3.27; O -1.39 -0.93 2.82; O 2.52 2.01 -0.79; O -1.60 -2.87 0.63; O -1.31 2.40 -2.05; O -2.38 -1.74 -1.88", "its_own_atoms'_wavenumbers_cm⁻¹": [885, 548, 485, 310, 278, 239], "formation_energy_eV": {"r²SCAN": 0.13, "HSE06": 0.32, "DD-PBE0": 0.31, "HISS": 0.29, "HSE06, relaxed": 0.31}, "to_add_for_a_free_energy_eV": {"against": "0.2 bar of O₂"}}, {"charge": "−1", "starting_structures": "8", "its_anions": [{"atom": "O", "its_metals_(and_how_many_O_each_has)": "Ga at 1.96 Å (5 O), In at 2.12 Å (5 O), In at 2.17 Å (5 O)", "Bader_charge_e": -1.04, "spin": 0.4}], "atoms_with_at_least_0.1_of_the_hole's_spin": [{"atom": "O", "its_metals_(and_how_many_O_each_has)": "Ga at 1.84 Å (4 O), Ga at 1.88 Å (4 O)", "Bader_charge_e": -0.99, "spin": 0.46, "is_the_defect's_own_atom": false}, {"atom": "O", "its_metals_(and_how_many_O_each_has)": "Ga at 1.96 Å (5 O), In at 2.12 Å (5 O), In at 2.17 Å (5 O)", "Bader_charge_e": -1.04, "spin": 0.4, "from_the_first_Å": 2.2, "is_the_defect's_own_atom": true}], "from_the_chosen_site_Å": 2.17, "film's_change": {"furthest_move": "O by 0.97 Å", "move_over_0.5_Å": "2 O and 1 In", "bonds_broken": "3 In–O and 1 Ga–O", "bonds_made": "3 In–O"}, "atoms_within_3.5_Å_xyz": "O 0.00 0.00 0.00; Ga 0.43 -1.16 1.52; In -0.48 2.06 0.13; In 1.75 -0.55 -1.17; O -2.16 -0.24 -0.37; O 1.33 -2.22 0.08; O 1.95 -0.18 2.06; O -1.30 -1.31 2.18; O 0.70 2.17 1.89; O 2.75 1.07 -0.26; O 0.69 2.40 -1.61; Ga 2.45 1.66 1.48; O -2.37 2.10 1.03; O -1.20 0.45 -3.11; Ga -2.66 -1.94 -0.87; Ga -3.23 0.48 0.99; O 0.99 -1.55 -2.91", "formation_energy_eV": {"r²SCAN": -0.66, "HSE06": -0.4, "DD-PBE0": -0.84, "HISS": -0.81, "HSE06, relaxed": -0.43}, "of_which_the_images'_correction_in_r²SCAN_eV": 0.07, "the_hole_as_it_relaxed_in_HSE06_directly,_with_that_method's_lengths_and_spins": {"its_anions": [{"atom": "O", "its_metals_(and_how_many_O_each_has)": "Ga at 1.96 Å (5 O), In at 2.11 Å (5 O), In at 2.19 Å (5 O)", "spin": 0.42}], "atoms_with_at_least_0.1_of_the_hole's_spin": [{"atom": "O", "its_metals_(and_how_many_O_each_has)": "Ga at 1.84 Å (4 O), Ga at 1.87 Å (4 O)", "spin": 0.47, "is_the_defect's_own_atom": false}, {"atom": "O", "its_metals_(and_how_many_O_each_has)": "Ga at 1.96 Å (5 O), In at 2.11 Å (5 O), In at 2.19 Å (5 O)", "spin": 0.42, "from_the_first_Å": 2.15, "is_the_defect's_own_atom": true}], "from_the_chosen_site_Å": 2.2, "from_the_other_charges'_forms_Å": {"0": 2.3, "−2": 0.2}, "film's_change": {"furthest_move": "O by 0.93 Å", "move_over_0.5_Å": "2 O and 1 In", "bonds_broken": "3 In–O and 1 Ga–O", "bonds_made": "3 In–O"}, "formation_energy_eV": {"HSE06, relaxed": -0.43}}}, {"charge": "−2", "starting_structures": "39", "it_is": "an oxide ion", "its_anions": [{"atom": "O", "its_metals_(and_how_many_O_each_has)": "Ga at 1.88 Å (5 O), In at 2.06 Å (5 O), In at 2.06 Å (5 O)", "Bader_charge_e": -1.27}], "from_the_chosen_site_Å": 2.12, "film's_change": {"furthest_move": "O by 0.98 Å", "move_over_0.5_Å": "3 O and 1 In", "bonds_broken": "2 In–O and 1 Ga–O", "bonds_made": "3 In–O"}, "atoms_within_3.5_Å_xyz": "O 0.00 0.00 0.00; Ga 0.28 -1.11 1.49; In -0.76 1.91 0.12; In 1.64 -0.55 -1.11; O 1.20 -2.26 0.11; O -2.57 -0.16 -0.35; O 1.81 -0.16 2.12; O 2.65 1.12 -0.22; O 0.48 2.17 1.90; O -1.45 -1.30 2.19; O 0.47 2.44 -1.56; Ga 2.24 1.67 1.51; O 0.86 -1.51 -2.91; O -1.40 0.46 -3.06", "its_own_atoms'_wavenumbers_cm⁻¹": [657, 528, 319], "highest_filled_Kohn–Sham_level,_where_it's_over_the_valence_edge_and_lies_at_the_defect,_from_the_conduction_edge_eV": {"r²SCAN": -0.99, "HSE06": -2.07, "DD-PBE0": -3.1, "HISS": -3.05, "HSE06, relaxed": -2.12}, "formation_energy_eV": {"r²SCAN": -1.57, "HSE06": -1.74, "DD-PBE0": -2.65, "HISS": -2.75, "HSE06, relaxed": -1.81}, "of_which_the_images'_correction_in_r²SCAN_eV": 0.39, "to_add_for_a_free_energy_eV": {"against": "0.2 bar of O₂", "100 °C": 0.4}}], "between_the_charges'_forms_in_r²SCAN_Å": {"0 and −1": 2.3, "0 and −2": 2.3, "−1 and −2": 0.2}, "levels_from_the_conduction_edge_eV": {"(0/−2)": {"r²SCAN": -0.85, "HSE06": -1.03, "DD-PBE0": -1.48, "HISS": -1.52, "HSE06, relaxed": -1.06}, "(0/−1)": {"r²SCAN": -0.78, "HSE06": -0.72, "DD-PBE0": -1.15, "HISS": -1.1, "HSE06, relaxed": -0.74}, "(−1/−2)": {"r²SCAN": -0.92, "HSE06": -1.34, "DD-PBE0": -1.82, "HISS": -1.94, "HSE06, relaxed": -1.38}}, "those_levels_over_the_valence_edge_eV": {"(0/−2)": {"r²SCAN": 0.98, "HSE06": 1.86, "DD-PBE0": 2.44, "HISS": 2.36, "HSE06, relaxed": 1.88}, "(0/−1)": {"r²SCAN": 1.04, "HSE06": 2.16, "DD-PBE0": 2.77, "HISS": 2.77, "HSE06, relaxed": 2.2}, "(−1/−2)": {"r²SCAN": 0.91, "HSE06": 1.55, "DD-PBE0": 2.11, "HISS": 1.94, "HSE06, relaxed": 1.55}}, "correlation_energy_U,_the_second_electron's_level_less_the_first's_eV": {"r²SCAN": -0.13, "HSE06": -0.61, "DD-PBE0": -0.67, "HISS": -0.83, "HSE06, relaxed": -0.64}, "stablest_of_these_charges_at_the_conduction_edge,_before_any_hop": {"r²SCAN": "−2", "HSE06": "−2", "DD-PBE0": "−2", "HISS": "−2", "HSE06, relaxed": "−2"}, "those_methods_agree_on_it": true, "note_on_the_runs": "A run of rough relaxations has up to four, with the time of all and the steps of the longest.", "run_times": ["rough r²SCAN relaxations of a search, in our DFT code, 36 runs (180 to 181 atoms): 89 to 4,079 s each on 4 vCPUs (AMD EPYC, Intel Xeon).", "relaxations with a learned potential, and not DFT, 2 runs (181 atoms): 7 to 9 s each on one shared H100.", "r²SCAN relaxation and single point, in our DFT code, 4 runs (180 to 181 atoms): 277 to 600 s each on 8 vCPUs (AMD EPYC, Intel Xeon).", "single points in HSE06, DD-PBE0, HISS, with the search for lower states, in our DFT code, 4 runs (180 to 181 atoms): 39 to 113 s each on one H100.", "HSE06 relaxation and single point, in our DFT code, 5 runs (180 to 181 atoms): 21 to 53 s each on one H100.", "r²SCAN force constants by finite differences, in our DFT code, 3 runs (180 to 181 atoms): 324 to 823 s each on 8 vCPUs (AMD EPYC, Intel Xeon).", "the molecule O₂ in each method, in our DFT code (2 atoms): 44 s on one H200.", "single points in r²SCAN, HSE06, DD-PBE0, HISS, with the search for lower states, in our DFT code (180 atoms): 138 s on one H100.", "single points in HSE06, with the search for lower states, in our DFT code (180 atoms): 41 s on one H100."]}